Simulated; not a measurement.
{"formula": "Ag2In2TeS3", "space_group": "C2", "property": "core-level shift in X-ray photoemission", "of": {"line": "In 3d", "reference": "indium, in space group 139"}, "method": {"name": "r²SCAN without spin–orbit coupling, with a core electron taken out of one atom in a supercell of 48 atoms, and the valence electrons relaxed (ΔSCF). Our own script subtracts the reference crystal's result", "program": "VASP 6.6.1, with our DFT code and pydefect 0.10.1 for a charged supercell's images", "known_error": "In our tests on 31 lines of mostly covalent crystals with a gap and no oxygen or halogen, it missed the measured shifts by 0.3 eV on average, usually too high, and by about 0.9 in diamond, AlN and ZnS, while in ionic oxides most shifts were about 1 eV too high."}, "notes": ["The hole leaves the supercell charged. The screening part includes a correction of +0.26 eV for its periodic images, with the electrons' permittivity of 7.3 to 7.6 that our DFT code gives in r²SCAN.", "Counted from the valence band's top, as the known error's measurements of such crystals are too, a shift tells as much of that top as of the atom's charge. Counted from the Fermi level, as most spectra are, the line would lie higher by up to that top's real distance from the conduction band. The top is r²SCAN's, whose error differs between kinds of state, so a small shift between two crystals with unlike tops may be the functional's.", "If the valence band's top is mainly of the p states of Te, spin–orbit coupling would raise it, and the shift with it, by tenths of an eV.", "A positive shift is a higher binding energy than the reference's. The initial-state part is from the level's depth in the ground state, and the screening part is positive where the hole is screened less well than in the reference. Satellites, vibrations and surfaces are left out.", "The level's depth is from the crystal's own cell, and the screening part from two runs of the supercell with the same settings, with the hole and without. There the hole's atom is a species of its own, and the others may have softer PAW files.", "The reference was calculated at its measured structure.", "The remaining notes are on the crystal's structure and ground state.", "r²SCAN+rVV10 puts Cu's and Ag's filled d levels too high, so such a compound's gap is typically 0.6 to 1.1 eV too narrow, and can close."], "values": {"binding_energy_from_the_valence_band_top_eV": 444.33, "binding_energy_shift_eV": 0.43, "initial_state_part_eV": -0.36, "screening_part_eV": 0.79, "counted_from": "the valence band's top", "reference_counted_from": "the Fermi level"}, "structure": {"cell": {"a": 13.012, "b": 5.93, "c": 6.091, "beta": 116.75}, "sites": [["Ag", "4c", 0.1423, 0, 0.8636], ["In", "4c", 0.1276, 0.4635, 0.3885], ["Te", "2a", 0, 0.7439, 0], ["S", "2b", 0, 0.2295, 0.5], ["S", "4c", 0.2488, 0.2185, 0.2667]], "relaxed_in": "r²SCAN+rVV10", "starting_structure": "a calculated one, made by putting other elements into a structure from the Materials Project or the Crystallography Open Database and relaxing it with the learned potential PET-OMat"}, "ground_state": {"method": "r²SCAN+rVV10", "program": "our DFT code", "energy_above_hull_meV_per_atom": 43, "magnetic_order": "none"}, "run_times": {"this_property": ["Our DFT code, r²SCAN DFPT permittivity and Born charges with their ground state (8 atoms, 147 k-points, further k-points of its own for the field's response): 2.8 min on 16 vCPUs (Intel Xeon).", "pydefect, image-charge correction: 2 s on 4 vCPUs (AMD EPYC).", "Its runs, timed or not, include those on its reference."]}}